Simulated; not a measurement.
{"formula": "RbCl", "space_group": "Fm-3m", "property": "the optical frequencies, with the atoms that move in each", "method": {"name": "lattice dynamics at Γ, starting from the crystal as relaxed in BLYP", "program": "our DFT code", "run_in": "BLYP", "as_run": ["Our DFT code calculated the vibrations at Γ by perturbation theory in BLYP, for the relaxed crystal."], "in_general": "The harmonic frequencies at the zone centre of the primitive cell are calculated in the ground state's own method and magnetic order, for a metal or an insulator. They leave out the longitudinal shift, anharmonicity and the rest of the zone, so they can't show that a crystal is stable. Against 15 or more crystals' measurements, r²SCAN's and HSE06's highest frequency was typically 2 or 3% off, more if soft. Our DFT code gives the force constants, or VASP the forces on displaced atoms, from which our own scripts take them. The scripts impose the crystal's symmetry and the acoustic sum rule, and find the modes."}, "notes": ["Our DFT code calculated the vibrations at Γ by perturbation theory in BLYP, for the relaxed crystal."], "structure": {"cell": {"a": 6.81}, "sites": [["Rb", "4a", 0, 0, 0], ["Cl", "4b", 0.5, 0.5, 0.5]], "relaxed_in": "BLYP", "starting_structure": "a measured one from the Crystallography Open Database"}, "values": {"lowest_optical_vibration_at_Γ_in_cm⁻¹": 95, "highest_vibration_at_Γ_without_the_longitudinal_shift_in_cm⁻¹": 95}, "notes_on_the_results": {"notes": ["Optical vibrations at Γ in cm⁻¹: 95 (×3). Its kinetic energy is 71% Cl and 29% Rb. In a polar crystal these are the transverse frequencies.", "Each element's frequency in cm⁻¹, if one of its atoms moved in every primitive cell, all in step, with the other atoms held, as a root mean square over sites and directions: Rb 52 and Cl 80. The root mean square of all the frequencies at Γ, with the three acoustic ones as zero, is 67 cm⁻¹."]}, "run_times": {"this_calculation": ["Our DFT code, BLYP DFPT Γ-point phonons with their ground state (2 atoms, 5×5×5 k-mesh): 2 s on 4 vCPUs (Intel Xeon)."]}}